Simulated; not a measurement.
{"formula": "SrCaFe2As2F2", "space_group": "P4mm", "property": "piezoelectric response", "method": {"name": "r²SCAN, from the Berry phases and stresses of strained cells, the Born charges and the vibrations at Γ, at 0 K, with those charges from Berry phases, and with the electronic permittivity in PBEsol+U (U = 3.5 eV on Fe), in its magnetic order and averaged over that order's domains", "program": "dft", "known_error": "In our tests of r²SCAN on three crystals like wurtzite, d₃₃ was 2 to 20% from the measured one, and a soft crystal's coefficients, or those whose electrons' and atoms' parts largely cancel, can be much further off; none of those tests was on a magnet."}, "notes": ["The coefficients are the independent ones of one structural domain, in Voigt's notation, with x along a and y in the plane of a and b. e is for a held strain, and d for a free crystal. Both change sign in the inverted crystal.", "The remaining notes are on the crystal's structure and ground state.", "In square sheets of Fe in tetrahedra, r²SCAN gives moments that are too large, and often a gap. Real crystals with such sheets are mostly metals, with smaller moments or, as in FeSe and LiFeAs, no magnetic order.", "r²SCAN can choose the wrong magnetic order, or give one to a crystal that really has none."], "caution": "Some of these results are doubtful; see the notes after them.", "values": {"largest_longitudinal_e_C_per_m2": 0.17, "largest_longitudinal_d_pC_per_N": 1.7, "largest_shear_d_pC_per_N": 4.2, "size_of_hydrostatic_d_pC_per_N": 0.5, "largest_longitudinal_g_mV_m_per_N": 8.8, "largest_thickness_coupling_k2_percent": 0.1, "largest_shear_thickness_coupling_k2_percent": 0.3, "largest_clamped_film_e31f_C_per_m2": 0.16, "largest_harvesting_figure_GPa": 0.14, "e_C_per_m2": {"e15": -0.18, "e31": -0.06, "e33": 0.0}, "d_pC_per_N": {"d15": -4.2, "d31": -0.5, "d33": 0.4}, "elastic_constants_GPa": {"C11": 133, "C12": 39.5, "C13": 47.3, "C33": 93.7, "C44": 44.0, "C66": 45.1}}, "structure": {"cell": {"a": 3.978, "c": 8.791}, "sites": [["Sr", "1a", 0, 0, 0], ["Ca", "1b", 0.5, 0.5, 0.3082], ["Fe", "2c", 0.5, 0, 0.6487], ["As", "1a", 0, 0, 0.488], ["As", "1b", 0.5, 0.5, 0.811], ["F", "2c", 0.5, 0, 0.1664]], "relaxed_in": "r²SCAN", "starting_structure": "a calculated one from the Open Quantum Materials Database"}, "ground_state": {"method": "r²SCAN", "program": "dft", "energy_above_hull_meV_per_atom": 4, "magnetic_order": "antiferromagnetic"}, "notes_on_the_results": {"notes": ["For one entry of the Born tensor of the site Fe, r²SCAN gives 0.54 e and HSE06 gives −12.81 e. So large a difference is rare in our runs, and either calculation's Born charges may be far off, as may any figure that rests on them.", "Perturbation theory here doesn't take r²SCAN with spin, so the electronic permittivity, on which k² and g rest in part, is PBEsol+U's. HSE06 gave no electronic permittivity. The response to a field didn't converge with the k-points of our usual mesh, and no finer one was run. So PBEsol stood in for HSE06, with a U of 3.5 eV on Fe. In our tests PBEsol+U's value was 8 to 34% above HSE06's in seven magnets, and 81% in one with a narrow gap, so it doesn't compare well with another crystal's in HSE06.", "The longitudinal e is largest in size along any direction 55° from c, at −0.17 C/m². Of that, +0.01 comes from the electrons with the atoms held, and −0.18 from the atoms' shifts, to which the vibration at 88 cm⁻¹ (34% Sr, 21% Fe, 19% As, 13% F and 12% Ca, by kinetic energy) gives −0.11.", "A plate's most nearly longitudinal thickness vibration has a coupling k² of up to 0.1%, with the plate's normal along (x, y, z) = (0.54, 0.54, 0.65). Along it, the static permittivity with the cell held is 20.8, and the stiffness against stretching is 126 GPa. A shear thickness vibration's k² is up to 0.3%, with the normal along any direction normal to c. Its motion is along (x, y, z) = (0.00, 0.00, 1.00) if the normal lies along x, with an e of 0.18 C/m² in size and a stiffness at zero field of 44.0 GPa. The static permittivity along that normal is 26.3.", "In a film that its substrate holds in the plane, the transverse coefficient e₃₁,f, which is the charge on its faces for a stretch in the plane, is up to 0.16 C/m² in size, with the film's normal along any direction 52° from c. With that normal, e₃₁,f is +0.16 C/m² for a stretch along (x, y, z) = (−0.61, 0.00, 0.79) if the normal lies between x and z, against +0.02 for one across that. Of the +0.16, −0.01 comes from the electrons with the atoms held, and +0.17 from the atoms' shifts, to which the vibration at 88 cm⁻¹ (34% Sr, 21% Fe, 19% As, 13% F and 12% Ca, by kinetic energy) gives +0.13. The harvesting figure e₃₁,f²/ε is up to 0.14 GPa, with the normal along any direction 50° from c, where the film's relative permittivity is 21.0.", "In size, the largest longitudinal d is 1.7 pC/N, along any direction 56° from c. The largest voltage coefficient g of a plate with electrodes on its faces, which is d over the free crystal's permittivity, both along its normal, is 8.8 mV m/N, along any direction 52° from c. The largest shear coefficient of any cut is 4.2 pC/N in size, with the field along any direction normal to c, and the shear in a plane that contains the field. The hydrostatic coefficient, which is the polarisation that an equal pressure on all sides gives, is 0.5 pC/N in size. For a field along the polar axis, in whichever sense gives the larger result, the least of the three principal strain coefficients is −0.4 pC/N. That is no further from zero than its error of 0.8 pC/N, so its sign isn't settled.", "A comparison in PBEsol, with a U of 3.5 eV on Fe, on the crystal relaxed again, gave no result. One of its runs stopped before its end. That relaxation, and any run in PBEsol with phonons or Berry phases, count in this record's times, but not in its values.", "The remaining notes are on the crystal's structure and ground state.", "In its magnetic order, a distortion strains the crystal by up to 1.5%, which is averaged out in the structure that is given."]}, "run_times": {"this_property": ["r²SCAN finite-difference Γ-point phonons with their ground state (16 atoms, 147 k-points, spin-polarised): 6.8 min on 16 vCPUs (AMD EPYC).", "r²SCAN single point with Berry-phase polarisation, 26 runs (16 atoms, spin-polarised): from 24 s to 1.7 min (both of those: 7×7×7 k-mesh) on 16 vCPUs (AMD EPYC), summing to 29 min.", "HSE06 single point (16 atoms, 32 k-points, spin-polarised): 49 s on 16 vCPUs (AMD EPYC).", "HSE06 DFPT permittivity and Born charges with their ground state (16 atoms, 32 k-points, spin-polarised): 73 min on 32 vCPUs (AMD EPYC).", "PBEsol+U single point, 6 runs (16 atoms, spin-polarised): from 15 s (32 k-points) to 78 s (147 k-points) on 4 vCPUs (AMD EPYC), summing to 3.1 min.", "PBEsol+U single point (16 atoms, 192 k-points, spin-polarised): 21 s on 16 vCPUs (AMD EPYC).", "PBEsol+U search for the lowest filling of the orbitals (16 atoms, 9 k-points, spin-polarised, light settings): 28 s on 4 vCPUs (AMD EPYC).", "PBEsol+U single point with band energies, 6 runs (16 atoms, 147 k-points, spin-polarised): from 18 s (bands at 45 k-points) to 48 s (bands at 95 k-points) on 16 vCPUs (AMD EPYC), summing to 3.0 min.", "PBEsol+U DFPT permittivity and Born charges with their ground state (16 atoms, 147 k-points, 392-point k-mesh for the density and further k-points of its own for the field's response, spin-polarised): 3.4 min on 32 vCPUs (AMD EPYC).", "PBEsol+U relaxation (16 atoms, 64 k-points, spin-polarised, 5 steps): 17 s on 16 vCPUs (AMD EPYC).", "PBEsol+U DFPT Γ-point phonons, permittivity and Born charges with their ground state, unfinished (16 atoms, 147 k-points, spin-polarised): 75 min on 16 vCPUs (AMD EPYC).", "Together these used 72 vCPU-hours."]}}